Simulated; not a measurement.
{"formula": "Cs2ThBr4Cl2", "space_group": "C2/m", "property": "electric field gradients and quadrupole couplings", "method": {"name": "r²SCAN+rVV10", "program": "dft", "known_error": "In our tests on 74 crystals, 83 quadrupole couplings of various elements lay typically 10% from the measured ones, and within 25% four times in five, though small ones can be far off."}, "notes": ["The gradients are for atoms at rest. Vzz is the tensor's principal value of largest size. A coupling is the size of eQVzz/h, for the isotope's tabulated quadrupole moment Q (Stone, IAEA, INDC(NDS)-0833, 2021).", "Spin–orbit coupling is left out, which can move the gradients at and beside Th. In our tests it moved some heavy elements' by next to nothing, and Bi's in Bi₂Se₃ by over half.", "We haven't compared a gradient at Th with measurement, so the known error doesn't cover it.", "The remaining notes are on the crystal's structure and ground state.", "The gap of a halide in r²SCAN+rVV10 is typically 25 to 35% too narrow, by our tests."], "values": {"sites": {"Cs": {"Vzz_1e21_V_per_m2": 0.58, "asymmetry": 0.76, "isotope": "133Cs", "quadrupole_coupling_size_MHz": 0.048, "highest_NQR_line_MHz": 0.01}, "Th": {"Vzz_1e21_V_per_m2": -13.6, "asymmetry": 0.1, "isotope": "229Th", "quadrupole_coupling_size_MHz": 1026, "highest_NQR_line_MHz": 307}, "Br": {"Vzz_1e21_V_per_m2": 2.41, "asymmetry": 0.39, "isotope": "79Br", "quadrupole_coupling_size_MHz": 18.0, "highest_NQR_line_MHz": 9.22}, "Cl": {"Vzz_1e21_V_per_m2": 0.46, "asymmetry": 0.75, "Vzz_axis": "at 15° to its shortest bond (to Th)", "isotope": "35Cl", "quadrupole_coupling_size_MHz": 0.903, "highest_NQR_line_MHz": 0.492}}}, "structure": {"cell": {"a": 13.338, "b": 7.813, "c": 7.875, "beta": 126.5}, "sites": [["Cs", "4i", 0.2493, 0, 0.7598], ["Th", "2a", 0, 0, 0], ["Br", "8j", 0.0119, 0.2564, 0.2673], ["Cl", "4i", 0.2477, 0, 0.2244]], "relaxed_in": "r²SCAN+rVV10", "starting_structure": "a calculated one, made by putting other elements into a structure from the Materials Project or the Crystallography Open Database and relaxing it with the learned potential PET-OMat"}, "ground_state": {"method": "r²SCAN+rVV10", "program": "dft", "energy_above_hull_meV_per_atom": 14, "magnetic_order": "none"}, "notes_on_the_results": {"notes": ["By Löwdin's projections, Cl's p orbital along the axis of Vzz holds 1.76 electrons, and the two across it 1.81 each on average. These counts move charge from anions to cations, so they compare only between sites with like neighbours, and to about 0.03 electron. In our tests an imbalance of under 0.2 electron followed the gradient poorly."]}, "run_times": {"this_property": ["r²SCAN+rVV10 single point with electric field gradients (9 atoms, 5×5×5 k-mesh): 11 s on 4 vCPUs (AMD EPYC).", "r²SCAN+rVV10 single point (9 atoms, 5×5×5 k-mesh): 16 s on 4 vCPUs (AMD EPYC).", "Together these used 1.8 vCPU-minutes."]}}